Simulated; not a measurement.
{"formula": "Y2Ag3BiS6", "space_group": "C2/m", "property": "band gap", "method": {"name": "HSE06, without phonons or spin–orbit coupling, but for the values that name the coupling", "program": "dft", "known_error": "In our tests on 56 compounds of Tl, Pb or Bi, HSE06 without spin–orbit coupling missed the measured gap by 0.5 eV on average, and was usually too wide."}, "notes": ["HSE06's band edges were sought on its k-mesh, at points where the ground state's bands lie at or near their edges, and where its own levels pointed to a narrower gap. So a place that symmetry doesn't fix is usually taken from those bands, and is only rough.", "The change that spin–orbit coupling makes to the gap is from HSE06 made self-consistent with it.", "In our tests on 16 gaps under 4 eV, HSE06 with the coupling was 0.2 eV narrower than measured on average, and it can be 1 eV narrower in an ionic crystal.", "Coordinates of k are in the reciprocal axes of the conventional cell."], "structure": {"cell": {"a": 17.015, "b": 4.011, "c": 7.764, "beta": 100.13}, "sites": [["Ag", "2a", 0, 0, 0], ["Ag", "4i", 0.3302, 0, 0.6794], ["Y", "4i", 0.3328, 0, 0.1698], ["Bi", "2c", 0, 0, 0.5], ["S", "4i", 0.1672, 0, 0.5866], ["S", "4i", 0.1691, 0, 0.0744], ["S", "4i", 0.4981, 0, 0.2437]], "relaxed_in": "r²SCAN", "starting_structure": "a calculated one from the Alexandria database"}, "values": {"band_gap_eV": 1.92, "gap_type": "indirect", "valence_top_at": "near k = (0.93, 0.2, −0.49)", "conduction_bottom_at": "zone-boundary point k = (0, 0, 0.5)", "least_direct_gap_eV": 2.33, "least_direct_gap_at": "near k = (0.86, 0, −0.55)", "band_gap_with_spin_orbit_eV": 1.54, "least_direct_gap_with_spin_orbit_eV": 1.93}, "ground_state": {"method": "r²SCAN", "program": "dft", "energy_above_hull_meV_per_atom": 29, "band_gap_eV": 1.52, "band_gap_with_spin_orbit_eV": 1.18, "magnetic_order": "none"}, "run_times": {"this_property": ["HSE06 single point with band energies, 2 runs (12 atoms): 15 s (15 k-points, bands at 4 k-points) and 35 s (36 k-points, bands at 7 k-points) on 16 vCPUs (AMD EPYC).", "HSE06+SOC single point with band energies (12 atoms, 15 k-points, bands at 4 k-points): 1.8 min on 16 vCPUs (AMD EPYC).", "Together these used 43 vCPU-minutes."]}}